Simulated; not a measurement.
{"formula": "SnGe3Se4", "space_group": "Pmn2_1", "property": "relaxed structure and formation energy", "method": {"name": "r²SCAN+rVV10", "program": "dft", "known_error": "On layered crystals in our tests, it missed measured formation enthalpies by 0.08 eV per atom and volumes by 1.9% on average. Its competing phases and elements may have used any of our builds. Put on one zero, their energies agreed within 0.13 meV per atom in nine of ten, but about one magnetic run in fifty ended in another state."}, "notes": ["A learned potential took the relaxation's first steps, and DFT finished it. No distortion of lower symmetry was looked for, except any that an order of spins or orbitals brings, so the crystal may be unstable against one.", "The values with spin–orbit coupling rest on a further run, with no atom moved. All the others leave it out.", "The hull is built from a list of measured and predicted phases of these elements, in the same method. Most of those were relaxed by a learned potential and then loosely by DFT, which in a few left the potential's cell as it was.", "A label such as Ge1 counts that element's sites, in the structure's order.", "The formation energy is relative to grey Sn, diamond Ge and trigonal Se.", "Our list of phases has no other structure of this formula, so none was compared."], "caution": "Some of these results are doubtful; see the notes after them.", "values": {"formation_energy_eV_per_atom": -0.165, "energy_above_hull_meV_per_atom": 136, "cohesive_energy_eV_per_atom": 3.47, "band_gap_eV": 0.38, "gap_is_direct": true, "least_direct_gap_eV": 0.38, "density_g_per_cm3": 4.46, "volume_Å3_per_atom": 30.39, "magnetic_order": "none", "formation_energy_with_spin_orbit_eV_per_atom": -0.161, "band_gap_with_spin_orbit_eV": 0.36, "least_direct_gap_with_spin_orbit_eV": 0.36, "dimensions_of_bonding": 2, "is_polar": true, "nearest_neighbours_Å": {"Ge–Se": 2.51, "Sn–Se": 2.72}, "neighbours": {"Sn": "4 Se (2 at 2.72, 1 at 2.84 and 1 at 3.13 Å) [SnSe₄, all to one side, with angles of 82, 87, 91 and 170°]", "Ge1": "3 Se (2 at 2.51 and 1 at 2.63 Å) [GeSe₃ trigonal pyramid]", "Ge2": "3 Se (2 at 2.54 and 1 at 2.63 Å) [GeSe₃ trigonal pyramid]", "Se1": "2 Ge at 2.54 Å (91° apart) and 2 Sn at 2.84 and 3.13 Å", "Se2": "3 Ge (2 at 2.54 and 1 at 2.63 Å)", "Se3": "2 Ge at 2.51 and 2.63 Å and 1 Sn at 2.72 Å"}, "shortest_distances_of_other_pairs_Å": {"Ge–Ge": 3.63, "Sn–Ge": 3.69}, "lowest_mixture_of_other_formulas": [{"formula": "GeSe", "space_group": "R-3m", "share_of_atoms": 0.75, "formation_energy_eV_per_atom": -0.242, "structure_is_from": "Alexandria"}, {"formula": "SnSe", "space_group": "Pnma", "share_of_atoms": 0.25, "formation_energy_eV_per_atom": -0.478, "structure_is_from": "the Materials Project"}], "energy_above_that_mixture_meV_per_atom": 136}, "structure": {"cell": {"a": 7.354, "b": 11.109, "c": 5.952}, "sites": [["Sn", "2a", 0, 0.1542, 0], ["Ge", "2a", 0, 0.8241, 0.4824], ["Ge", "4b", 0.2533, 0.6633, 0.9814], ["Se", "2a", 0, 0.1781, 0.5247], ["Se", "2a", 0, 0.8154, 0.0408], ["Se", "4b", 0.2454, 0.67, 0.5398]], "relaxed_in": "r²SCAN+rVV10", "before_relaxation": {"source": "a calculated one from the Alexandria database", "space_group": "Pmn2_1", "cell": {"a": 7.533, "b": 11.448, "c": 6.014}, "sites": [["Sn", "2a", 0, 0.1639, 0], ["Ge", "2a", 0, 0.8168, 0.4839], ["Ge", "4b", 0.2499, 0.6681, 0.9822], ["Se", "2a", 0, 0.1796, 0.52], ["Se", "2a", 0, 0.8191, 0.0367], ["Se", "4b", 0.2442, 0.6657, 0.5356]]}}, "notes_on_the_results": {"notes": ["With a gap as narrow as this crystal's, r²SCAN+rVV10 can put the wrong valley lowest, as it does in Ge.", "Through its 4 Se, Sn shares edges with 2 Ge, and corners with 2 Sn (Sn–Se–Sn 170°) and 4 Ge. Through its 3 Se, Ge1 shares corners with 2 Sn and 4 Ge (Ge–Se–Ge 99 to 100°). Through its 3 Se, Ge2 shares an edge with 1 Sn, and corners with 1 Sn and 4 Ge (Ge–Se–Ge 91 to 100°).", "The strongest bonds, judged by their lengths, form layers, and the shortest contact between those is Ge–Se at 3.72 Å.", "The GeSe in the mixture lies 29 meV per atom below a measured form, which is in space group Pnma (COD 1528768).", "No moments survive from a start with parallel spins.", "The band gap is direct, at a point near k = (0.26, 0, 0). Here k is in the reciprocal axes of the conventional cell.", "In r²SCAN+rVV10, a gap as narrow as this crystal's is often half the real one, or less."]}, "run_times": {"relaxation_and_ground_state": ["The learned potential PET-MAD, first guess at the structure, which DFT may not use (16 atoms): 11 s on 4 vCPUs (AMD EPYC).", "r²SCAN+rVV10 single point, 2 runs (16 atoms): 20 s (16 k-points, spin-polarised) and 24 s (36 k-points) on 4 vCPUs.", "r²SCAN+rVV10 relaxation, 2 runs (16 atoms): 20 s (80 k-points, 2 steps) and 45 s (36 k-points, 10 steps) on 16 vCPUs (Intel Xeon).", "r²SCAN+rVV10 single point with band energies, 3 runs (16 atoms, 48 k-points): from 21 s (bands at 8 k-points) to 28 s (bands at 71 k-points) on 16 vCPUs (Intel Xeon), summing to 73 s.", "r²SCAN+rVV10+SOC single point with band energies (16 atoms, 36 k-points, bands at 15 k-points): 46 s on 16 vCPUs (AMD EPYC).", "Together these used 53 vCPU-minutes."]}}